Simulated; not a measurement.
{"formula": "C6H16Cl4CoN2", "space_group": "C2/c", "property": "magnetic ground state among collinear orders", "method": {"name": "r²SCAN+rVV10", "program": "dft", "known_error": "On insulators without a U in our tests, it told rightly whether a magnet has a net moment or is an antiferromagnet in 124 of 135, missed measured ordered moments by 0.4 μB on average, and gave an order to 9 of 22 that really have none. Its competing phases and elements may have used any of our builds. Put on one zero, their energies agreed within 0.13 meV per atom in nine of ten, but about one magnetic run in fifty ended in another state."}, "notes": ["The moments are spins alone, and a site's is that within a sphere whose radius is about 0.4 of its atom's shortest bond.", "A label such as Cl1 counts that element's sites, in the structure's order.", "Without a U, the gap in r²SCAN+rVV10 of a compound with moments on an open d shell can be several times too narrow."], "caution": "Some of these results are doubtful; see the notes after them.", "values": {"magnetic_order": "ferromagnetic", "kind_of_order_is_decided_in_this_method": false, "net_moment_μB_per_formula_unit": 3.0, "magnetisation_T": 0.12, "site_moments_μB": {"Co": 2.49, "Cl1": 0.06, "Cl2": 0.05}, "list_of_orders": [{"order": "spins opposed in none of the Co–Co pairs at 6.93 Å and half at 6.95 Å", "energy_meV_per_magnetic_atom": -0.4}, {"order": "spins opposed in half of the Co–Co pairs at 6.93 Å and half at 6.95 Å", "energy_meV_per_magnetic_atom": -0.4}, {"order": "spins opposed in all of the Co–Co pairs at 6.93 Å and half at 6.95 Å", "energy_meV_per_magnetic_atom": -0.4}, {"order": "spins opposed in half of the Co–Co pairs at 6.93 Å and all at 6.95 Å", "energy_meV_per_magnetic_atom": -0.1}, {"order": "parallel spins", "energy_meV_per_magnetic_atom": 0}]}, "structure": {"cell": {"a": 7.554, "b": 11.671, "c": 13.8, "beta": 95.82}, "sites": [["N", "8f", 0.0761, 0.0127, 0.4105], ["H", "8f", 0.0278, 0.0106, 0.6412], ["H", "8f", 0.0486, 0.2905, 0.0706], ["H", "8f", 0.0768, 0.2259, 0.3442], ["H", "8f", 0.1517, 0.1886, 0.1535], ["H", "8f", 0.1443, 0.1416, 0.5118], ["H", "8f", 0.1488, 0.1595, 0.9282], ["H", "8f", 0.1847, 0.0335, 0.3741], ["H", "8f", 0.2464, 0.0654, 0.0206], ["Co", "4e", 0, 0.5289, 0.25], ["C", "8f", 0.0285, 0.2106, 0.1088], ["C", "8f", 0.0253, 0.1172, 0.4644], ["C", "8f", 0.1242, 0.0871, 0.9749], ["Cl", "8f", 0.0509, 0.3673, 0.6182], ["Cl", "8f", 0.2467, 0.418, 0.2769]], "relaxed_in": "r²SCAN+rVV10", "starting_structure": "a measured one from the Crystallography Open Database"}, "ground_state": {"method": "r²SCAN+rVV10", "program": "dft", "energy_above_hull_meV_per_atom": 73}, "notes_on_the_results": {"notes": ["By their coarse meshes of k-points, the list's energies can be several meV off.", "The lowest orders that were compared lie within 1 meV per magnetic atom of each other, so in this method the crystal would order only below about 10 K, if at all, unless other pairs of spins couple more strongly.", "The magnetic order is undecided, since the lowest states are too close to rank with confidence. One of them has opposed spins and no net moment, and the values are for another.", "No state is clearly lower than this one, of those found from ten collinear starts. The list's distances and energies, per Co, are from rougher runs with fewer k-points, on the structure relaxed from parallel spins. With the full k-points, and relaxed only where that promised a gain, the best other state lies 0.4 meV per Co lower. That is so slight that parallel spins are shown by convention. The list leaves out further states, from −0.1 up."]}}